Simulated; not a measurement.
{"material": "amorphous Hf₆₂Al₃₈ oxide", "family": "amorphous high-κ oxides", "design": {"base": "Al", "second": "Hf", "second_percent": 62, "third": null, "third_percent": 0, "fourth": null, "fourth_percent": 0, "nitrogen": 0}, "nominal_atomic_percent": {"Al": 13.52, "Hf": 22.06, "O": 64.41}, "method": "One cell of this glass, which learned potentials quenched from the melt and DFT then relaxed. One cell's values scatter about the glass's. Springs kept the hot anions from pairing. So fast a quench leaves more disorder than a real glass has, and the composition may really crystallise or unmix. VASP then calculated the cells in r²SCAN+rVV10 at one k-point, without spin. A cell counts as relaxed if no force is over 0.15 eV/Å. A learned potential proposes how the ions follow a strain or a field, and directions in which it slides are pinned. That can leave one cell's modulus a fifth too high. The moduli are Voigt's averages, an upper bound. Neighbours are counted within 1.32 times the cation's usual distance to its three nearest anions, and their means are over the cations. The mean bond length averages each kind of bond's median. The formation energy is from the elements' crystals and molecules, whose runs had their own cutoff and k-meshes, with no correction. The electrons' responses are plain r²SCAN's. The spectrum is of independent electrons on a finer mesh, with the empty bands raised by HSE06's shift. Tauc's line is fitted where α is 30,000 to 200,000 per cm, and no gap is given where it ends well below the cells' lowest transitions. The index is at 633 nm, from ε∞ in a finite field, with that spectrum's dispersion.", "check_against_measurements": {"summary": "Against measurements on dense films and bulk glasses of oxides and oxynitrides, this method's mean error, and its root-mean-square error in a change, were: density 1% low and 5% (45 cases); Young's modulus 18% low and 21% (29 cases); index 1% high and 3% (34 cases); dielectric constant κ 3% low and 37% (76 cases); Tauc gap 13% low and 23% (31 cases, and 1 with no value). Over amorphous materials of all sorts, they were 1% high and 2% for 50 bond lengths, and 1% high and 13% for 53 coordination numbers. No formation energy or thermal conductivity was compared.", "properties": {"density": {"bar": "met", "least_change_taken_as_resolved": "12%"}, "Young's modulus": {"bar": "missed, with an error in a change of 21% (23% among films), against a bar of 11% and 64% for predicting no change", "least_change_taken_as_resolved": "26%"}, "refractive index": {"bar": "missed, with an error in a change of 4.1% among films, against a bar of 3.5% and 19% for predicting no change", "least_change_taken_as_resolved": "7%"}, "dielectric constant κ": {"bar": "missed, with an error in a change of 37% (45% among films), against a bar of 15% and 90% for predicting no change", "least_change_taken_as_resolved": "57%"}, "Tauc gap": {"bar": "missed, with an error in a change of 23%, against a bar of 9% and 39% for predicting no change", "least_change_taken_as_resolved": "26%"}, "mean bond length": {"bar": "missed, with an error in a change of 2.7% among films, against a bar of 2% and 22% for predicting no change", "least_change_taken_as_resolved": "4%"}, "mean coordination number": {"bar": "missed, with an error in a change of 13% (15% among films), against a bar of 10% and 69% for predicting no change", "least_change_taken_as_resolved": "17%"}}}, "atoms_in_the_cell": {"Al": 14, "Hf": 23, "O": 67}, "density_g_per_cm3": 7.592, "youngs_modulus_gpa": 136.882, "mean_coordination": 5.676, "mean_bond_length_angstrom": 2.015, "formation_energy_ev_per_atom": -3.532, "static_dielectric_constant": 18.213, "refractive_index": 1.97, "tauc_gap_ev": 5.616, "bulk_modulus_gpa": 110.889, "shear_modulus_gpa": 52.88, "electronic_dielectric_constant": 3.782, "hse06_gap_between_levels_at_gamma_ev": 5.656, "failures": [], "structure_from_the_learned_potential": {"cubic_cell_side_angstrom": 10.699, "positions_angstrom": {"Al": [[0.877, 7.287, 0.488], [10.617, 3.83, 9.328], [8.647, 10.18, 1.708], [4.573, 6.867, 7.583], [3.374, 2.712, 0.848], [10.647, 6.374, 8.28], [5.423, 2.987, 5.072], [9.675, 8.701, 9.714], [8.366, 3.47, 4.139], [6.366, 9.153, 8.868], [6.693, 0.989, 3.517], [1.877, 1.347, 8.683], [6.474, 8.898, 3.875], [5.934, 3.06, 9.727]], "Hf": [[3.082, 5.456, 10.428], [2.712, 7.29, 5.379], [0.055, 9.871, 6.791], [6.251, 5.96, 4.864], [0.947, 8.766, 3.179], [7.926, 4.0, 7.276], [0.799, 3.889, 1.807], [8.471, 7.232, 1.969], [4.028, 7.926, 2.242], [10.289, 5.739, 4.92], [4.681, 0.03, 10.683], [5.892, 5.038, 1.799], [2.806, 4.149, 7.478], [2.384, 8.993, 8.944], [2.938, 4.412, 4.085], [3.571, 0.327, 3.75], [0.866, 0.294, 0.796], [8.161, 0.719, 9.279], [0.254, 1.142, 4.144], [7.949, 0.612, 6.126], [4.686, 0.778, 7.336], [7.939, 7.701, 6.942], [8.593, 2.551, 1.253]], "O": [[10.0, 2.668, 2.876], [8.799, 8.831, 0.582], [2.915, 3.916, 2.092], [6.668, 10.252, 10.267], [7.513, 0.837, 1.994], [1.287, 5.496, 0.702], [6.731, 7.908, 5.303], [7.302, 5.84, 6.619], [3.941, 5.475, 8.474], [8.857, 9.396, 6.189], [3.075, 2.14, 7.668], [9.446, 3.993, 5.466], [9.722, 10.313, 8.683], [3.181, 7.933, 7.293], [3.236, 6.317, 3.682], [0.852, 10.028, 4.889], [1.151, 4.988, 8.532], [3.907, 3.63, 5.75], [7.915, 8.949, 2.863], [7.431, 5.907, 0.96], [8.048, 1.765, 4.41], [4.589, 6.333, 5.906], [6.342, 4.038, 8.392], [10.02, 3.713, 0.343], [2.063, 1.934, 4.132], [1.974, 10.49, 2.408], [0.872, 4.732, 3.632], [2.476, 0.315, 10.07], [1.715, 10.564, 7.715], [10.45, 7.396, 2.048], [9.476, 0.768, 0.41], [0.778, 7.44, 4.74], [1.96, 5.293, 5.929], [2.877, 3.499, 9.986], [5.146, 1.777, 3.784], [5.975, 7.042, 3.03], [6.818, 10.501, 7.732], [0.459, 2.249, 8.932], [2.309, 7.227, 9.889], [4.386, 6.207, 1.046], [7.523, 3.688, 2.532], [2.99, 8.794, 4.024], [1.517, 2.147, 1.074], [4.2, 8.906, 0.496], [8.308, 1.972, 7.719], [5.112, 4.517, 3.677], [4.12, 1.238, 1.44], [8.641, 6.092, 3.817], [10.052, 1.019, 5.932], [7.513, 2.432, 10.291], [0.687, 9.163, 10.506], [0.632, 8.197, 7.909], [4.454, 9.818, 8.702], [10.242, 6.978, 9.912], [2.085, 7.872, 1.76], [5.983, 7.69, 8.022], [6.026, 1.856, 6.349], [5.082, 9.651, 2.978], [8.12, 8.367, 8.815], [3.876, 0.117, 5.67], [9.372, 4.708, 8.447], [10.254, 10.404, 2.582], [6.755, 10.423, 4.725], [9.752, 6.639, 6.721], [5.089, 1.592, 9.311], [6.931, 3.956, 5.198], [5.149, 3.688, 0.494]]}}, "structure_relaxed_by_dft": {"cubic_cell_side_angstrom": 10.671, "positions_angstrom": {"Al": [[0.868, 7.234, 0.499], [10.584, 3.802, 9.309], [8.624, 10.168, 1.7], [4.579, 6.816, 7.557], [3.333, 2.696, 0.841], [10.637, 6.37, 8.267], [5.411, 2.973, 5.075], [9.677, 8.678, 9.676], [8.374, 3.455, 4.104], [6.353, 9.121, 8.856], [6.668, 0.987, 3.51], [1.889, 1.355, 8.682], [6.444, 8.862, 3.834], [5.891, 3.055, 9.677]], "Hf": [[3.082, 5.403, 10.413], [2.725, 7.308, 5.384], [0.105, 9.834, 6.798], [6.271, 5.938, 4.833], [0.933, 8.751, 3.174], [7.913, 3.97, 7.241], [0.785, 3.88, 1.827], [8.431, 7.225, 1.936], [3.988, 7.922, 2.204], [10.267, 5.737, 4.908], [4.687, 0.036, 0.026], [5.866, 5.034, 1.778], [2.791, 4.133, 7.456], [2.454, 8.957, 9.014], [2.96, 4.449, 4.07], [3.525, 0.349, 3.718], [0.86, 0.301, 0.78], [8.155, 0.709, 9.258], [0.194, 1.168, 4.169], [7.936, 0.579, 6.111], [4.664, 0.752, 7.316], [7.917, 7.679, 6.923], [8.545, 2.558, 1.24]], "O": [[9.927, 2.72, 2.897], [8.801, 8.824, 0.575], [2.917, 3.945, 2.062], [6.653, 10.203, 10.271], [7.482, 0.843, 1.985], [1.266, 5.453, 0.694], [6.72, 7.89, 5.279], [7.292, 5.813, 6.591], [3.93, 5.443, 8.458], [8.868, 9.36, 6.18], [3.062, 2.119, 7.616], [9.45, 3.975, 5.45], [9.737, 10.292, 8.67], [3.19, 7.904, 7.313], [3.258, 6.349, 3.665], [0.874, 10.045, 4.868], [1.136, 4.954, 8.489], [3.904, 3.636, 5.735], [7.905, 8.939, 2.85], [7.411, 5.88, 0.928], [8.059, 1.738, 4.396], [4.592, 6.323, 5.875], [6.297, 4.002, 8.322], [9.987, 3.698, 0.352], [2.024, 1.933, 4.085], [1.989, 10.423, 2.351], [0.889, 4.754, 3.631], [2.497, 0.356, 10.074], [1.757, 10.511, 7.75], [10.406, 7.367, 2.066], [9.442, 0.783, 0.421], [0.778, 7.453, 4.759], [1.978, 5.312, 5.907], [2.83, 3.446, 9.927], [5.129, 1.776, 3.785], [5.981, 7.048, 3.0], [6.808, 10.466, 7.722], [0.433, 2.2, 8.946], [2.279, 7.146, 9.858], [4.381, 6.234, 1.027], [7.46, 3.675, 2.522], [2.994, 8.798, 4.001], [1.512, 2.146, 1.109], [3.992, 8.897, 0.393], [8.288, 1.949, 7.693], [5.11, 4.524, 3.662], [4.12, 1.265, 1.468], [8.597, 6.055, 3.8], [10.04, 1.015, 5.977], [7.462, 2.425, 10.255], [0.718, 9.129, 10.496], [0.63, 8.159, 7.912], [4.48, 9.784, 8.693], [10.208, 6.948, 9.904], [2.053, 7.807, 1.777], [5.981, 7.654, 8.006], [6.009, 1.825, 6.333], [5.076, 9.637, 2.876], [8.113, 8.37, 8.79], [3.858, 0.119, 5.639], [9.33, 4.671, 8.441], [10.227, 10.415, 2.589], [6.718, 10.381, 4.705], [9.731, 6.604, 6.71], [5.046, 1.573, 9.309], [6.933, 3.919, 5.177], [5.086, 3.73, 0.443]]}}, "run_times": ["melt and quench on the learned potential PET-MAD-S 1.6 (with VASP's single points, to correct its pressure), 4 runs (101 to 104 atoms): 3,769 to 8,519 s each on 4 vCPUs (AMD EPYC, Intel Xeon).", "r²SCAN+rVV10 relaxation in VASP, 6 runs (101 to 104 atoms): 342 to 562 s each on 16 vCPUs (AMD EPYC, Intel Xeon).", "r²SCAN response to a field in VASP, 4 runs (101 to 104 atoms): 656 to 1,629 s each on 16 vCPUs (AMD EPYC, Intel Xeon).", "r²SCAN+rVV10 force constants in VASP, 4 runs (101 to 104 atoms): 468 to 982 s each on 16 vCPUs (AMD EPYC, Intel Xeon).", "r²SCAN+rVV10 elastic constants in VASP, 6 runs (101 to 104 atoms): 790 to 1,553 s each on 16 vCPUs (AMD EPYC, Intel Xeon).", "HSE06 levels in VASP, 4 runs (101 to 104 atoms): 134 to 232 s each on 16 vCPUs (AMD EPYC, Intel Xeon).", "r²SCAN optical spectrum in VASP, 4 runs (101 to 104 atoms): 490 to 878 s each on 16 vCPUs (AMD EPYC, Intel Xeon).", "melt and quench on the learned potential PET-MAD-S 1.6, 2 runs (104 atoms): 3,423 to 3,674 s each on 4 vCPUs (Intel Xeon)."]}